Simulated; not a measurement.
{"formula": "Mg2Ni6BC", "space_group": "Fm-3m", "property": "orbital make-up of the electronic states", "method": {"name": "r²SCAN, with Löwdin's projections of the states", "program": "our DFT code", "known_error": "In our tests on 61 crystals, our DFT code and VASP agreed within 0.05 eV on a centre and 1 point on a share nine times in ten, but another choice of orbitals often changes a share by 10 to 60% of itself, and typically moves a centre by 0.1 eV, or by 0.3 for an early metal's d and 0.7 for a metal's p."}, "notes": ["Our DFT code projects the states on free atoms' orbitals, made orthogonal by Löwdin's method, and our own script averages over energy, so counts and shares are approximate.", "A shell's centre is the mean energy of the middle 80% of its filled states, over all its element's atoms, and its marks are the means around their 10% and 90% points. Its count includes its share of the bonds, so a formally empty shell has one too.", "Energies are from the Fermi level, and states are counted down to −12 eV, or −17 for B 2p and C 2p. A shell may have gaps between its marks, so its centre is a mean and needn't be a level. Weight in a distant band can pull a mark far out, and the centre too.", "Densities of states are of both spins, and are converged to about 5%, except beside narrow peaks and in dips. Those at the Fermi level are averaged over about 0.1 eV, so beside a steep edge they take in its tail.", "The rest of the states lies in shells that aren't named, such as most elements' outer s, or in no orbital, as between the atoms. Most metals' empty p shells aren't projected on, so their neighbours' counts and shares take in part of that weight."], "caution": "The crystal's structure or ground state is in some doubt; see the notes after the results.", "values": {"filled_shells": {"Ni 3d": {"electrons_per_atom": 8.9, "centre_eV": -2.24, "lower_mark_eV": -4.3, "upper_mark_eV": -0.9}, "B 2p": {"electrons_per_atom": 3.0, "centre_eV": -4.64, "lower_mark_eV": -6.8, "upper_mark_eV": -1.9}, "C 2p": {"electrons_per_atom": 3.6, "centre_eV": -5.9, "lower_mark_eV": -7.1, "upper_mark_eV": -2.4}}, "states_at_the_fermi_level_per_eV_per_atom": 0.81, "mean_states_per_eV_per_atom_in_ranges_from_the_fermi_level": {"−1.5 to 0 eV": 1.05, "−0.3 to 0 eV": 0.59, "0 to 0.3 eV": 0.61, "0 to 1.5 eV": 0.37}, "shares_at_the_fermi_level_percent": {"Ni 3d": 71, "C 2p": 7, "B 2p": 6, "the rest": 16}, "states_at_the_fermi_level_per_eV_per_atom_of_its_element": {"Ni 3d": 0.96, "B 2p": 0.51, "C 2p": 0.56}}, "structure": {"cell": {"a": 7.614}, "sites": [["Mg", "8c", 0.25, 0.25, 0.25], ["Ni", "24e", 0.2537, 0, 0], ["B", "4a", 0, 0, 0], ["C", "4b", 0.5, 0.5, 0.5]], "relaxed_in": "r²SCAN", "starting_structure": "a calculated one from the Alexandria database"}, "ground_state": {"method": "r²SCAN", "program": "our DFT code", "energy_above_hull_meV_per_atom": 70, "magnetic_order": "ferromagnetic", "kind_of_order_is_decided_in_this_method": false}, "notes_on_the_results": {"notes": ["Within 1.5 eV of the Fermi level the density of states, per eV and atom and averaged over about 0.1 eV, is highest (2.40) at −1.35 eV. Within 1.5 eV of the Fermi level it is lowest (0.24) at +1.40 eV.", "The remaining notes are on the crystal's structure and ground state.", "The magnetic order is undecided, since the lowest states are too close to rank with confidence. DFT often gives a metal weak moments that the real one lacks, so this one's may not be real."]}, "run_times": {"this_property": ["Our DFT code, r²SCAN single point with density of states (10 atoms, 8×8×8 k-mesh, 15×15×15 k-mesh for the density of states, spin-polarised): 25 s on 16 vCPUs (AMD EPYC)."]}}